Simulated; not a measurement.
{"formula": "Ca3HfZr2N6", "space_group": "C2/m", "property": "effective masses", "method": {"name": "r²SCAN without spin–orbit coupling or phonons, as the bare bands' conductivity masses, averaged over each edge's carriers at 300 K", "program": "The DFT code and BoltzTraP2 26.3.1", "known_error": "In our tests against HSE06 with spin–orbit coupling, r²SCAN's mean masses were 8% off for the electrons of 12 semiconductors and 13% off for the holes of nine, which were mostly too light."}, "notes": ["A carrier's mass is the harmonic mean over directions.", "The distance to the next band is the least at one k-point, among the states within 0.1 eV of the edge.", "Coordinates of k are in the reciprocal axes of the conventional cell."], "values": {"electron_mass_mₑ": 0.31, "electron_masses_by_direction_mₑ": {"at 2° from [10−1]": 0.32, "across that direction": 0.31}, "electron_density_of_states_mass_mₑ": 0.83, "effective_density_of_conduction_states_at_300_K_per_cm3": 1.9e+19, "conduction_bottom_at": "zone-boundary point k = (1, 0, 0)", "distance_to_the_next_conduction_band_eV": 1.03, "hole_mass_mₑ": 0.52, "hole_masses_by_direction_mₑ": {"at 19° from [10−1]": 0.97, "across that direction": 0.42}, "hole_density_of_states_mass_mₑ": 0.87, "effective_density_of_valence_states_at_300_K_per_cm3": 2e+19, "valence_top_at": "Γ", "distance_to_the_next_valence_band_eV": 0.0}, "structure": {"cell": {"a": 14.691, "b": 3.3, "c": 6.767, "beta": 105.31}, "sites": [["Ca", "2a", 0, 0, 0], ["Ca", "4i", 0.3335, 0, 0.6664], ["Hf", "2c", 0, 0, 0.5], ["Zr", "4i", 0.3337, 0, 0.1672], ["N", "4i", 0.1578, 0, 0.6016], ["N", "4i", 0.1744, 0, 0.0638], ["N", "4i", 0.4927, 0, 0.2718]], "relaxed_in": "r²SCAN", "starting_structure": "a calculated one from the Alexandria database"}, "ground_state": {"method": "r²SCAN", "program": "dft", "energy_above_hull_meV_per_atom": 1, "magnetic_order": "none"}, "notes_on_the_results": {"notes": ["Two bands meet at the valence top.", "The remaining notes are on the crystal's structure and ground state.", "At its size, the gap in r²SCAN is typically 20 to 40% too narrow, by our tests, and can be under half the real one."]}, "run_times": {"this_property": ["r²SCAN single point with band energies, 5 runs (12 atoms, 160 k-points): from 10 s (bands at 112 k-points) to 13 s (bands at 320 k-points) on 16 vCPUs (AMD EPYC), summing to 57 s.", "BoltzTraP2, band interpolation and Boltzmann transport (12 atoms, 4 bands, 614 irreducible k-points): 8 s on 4 vCPUs (Intel Xeon).", "Together these used 16 vCPU-minutes."]}}